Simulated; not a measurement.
{"formula": "Cr3Si", "space_group": "Pm-3n", "property": "pair of antisites", "of": {"defect": "Cr and Si on each other's sites", "charge": 0}, "method": {"name": "r²SCAN supercell, relaxed in a fixed cell", "program": "dft", "known_error": "It wasn't checked against measurement; in seven tests a larger cell changed it by up to 0.34 eV, and may change it by more where the two atoms aren't neighbours or leave their sites."}, "notes": ["Two nearby atoms of unlike elements, from among Cr and Si, were exchanged in an antiferromagnetic supercell of 72 atoms that repeats every 10.1 Å, and all atoms were relaxed in the fixed cell.", "The remaining notes are on the crystal's structure and ground state.", "r²SCAN can give a metal moments that are too large, or that the real one lacks, and can choose the wrong order."], "caution": "The crystal's structure or ground state is in some doubt; see the notes after the results.", "values": {"energy_to_exchange_two_nearby_atoms_eV": 2.66}, "structure": {"cell": {"a": 4.509}, "sites": [["Cr", "6c", 0.25, 0, 0.5], ["Si", "2a", 0, 0, 0]], "relaxed_in": "r²SCAN", "starting_structure": "a measured one from the Crystallography Open Database"}, "ground_state": {"method": "r²SCAN", "program": "dft", "energy_above_hull_meV_per_atom": 0, "magnetic_order": "antiferromagnetic"}, "notes_on_the_results": {"notes": ["The cheapest pair is Cr–Si (2.51 Å), whose exchange takes 2.66 eV.", "The mean distance to the atoms that were nearest to each site goes from 2.38 to 2.40 Å with Si on Cr's site (3 Cr and 1 Si, which end at 2.29 to 2.57 Å) and from 2.52 to 2.52 Å with Cr on Si's site (1 Si and 11 Cr).", "The exchanged atoms' moments: Cr −1.1 μB, against −1.0 on its own site. Each is counted in a sphere whose size follows the atom's shortest bond, so part of a change can come from that. It has a net moment of 0.56 μB.", "A learned potential (PET-OMat) gave DFT its first guesses, and found no other low minimum by pushing the atoms around this pair, leaving aside any in which it goes back. Also relaxed: Cr–Si (2.53 Å), 0.01 eV higher.", "The remaining notes are on the crystal's structure and ground state.", "Learned potentials relaxed some other structures of this formula and put them higher, and DFT didn't calculate them, so one may still be lower.", "In its magnetic order, a distortion strains the crystal by up to 0.4%, which is averaged out in the structure that is given."]}, "run_times": {"this_property": ["The learned potential PET-OMat, relaxations of a supercell with an antisite pair (72 atoms, 2 defect positions): 21 s on 16 vCPUs (Intel Xeon).", "r²SCAN relaxation in a fixed cell, 2 runs (72 atoms, 3×3×3 k-mesh, spin-polarised): 31 min (4 steps) and 60 min (5 steps) on 16 vCPUs (AMD EPYC).", "r²SCAN relaxation in a fixed cell (72 atoms, 3×3×3 k-mesh, spin-polarised, 5 steps): 3.1 h on 32 vCPUs (Intel Xeon).", "r²SCAN single point, 3 runs (spin-polarised): from 31 s (8 atoms, 243 k-points) to 24 min (72 atoms, 3×3×3 k-mesh) on 16 vCPUs (AMD EPYC), summing to 26 min.", "r²SCAN single point, 3 runs (72 atoms, spin-polarised): from 28 min (3×3×3 k-mesh) to 3.6 h (162 k-points) on 32 vCPUs, summing to 6.9 h.", "r²SCAN relaxation in a fixed cell, with its SCF unconverged (72 atoms, 3×3×3 k-mesh, spin-polarised): 35 min on 16 vCPUs (AMD EPYC).", "Together these used 361 vCPU-hours.", "Its runs, timed or not, include those on the perfect crystal."]}}